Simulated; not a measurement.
{"formula": "La2CoAgGa", "space_group": "P2_1/m", "property": "magnetocrystalline anisotropy and orbital moments", "method": {"name": "r²SCAN with spin–orbit coupling, in the projected form, by second variation, summed by tetrahedra", "program": "dft", "known_error": "On 20 ferromagnetic metals in our tests, given their measured structures and orders, it had the measured easy direction for 16 and the anisotropy constant within a factor of two for 10, but another order can reverse its sign. r²SCAN has no unique form for spins that can tilt. On 60 random magnets with small cells, in the DFT code but with smearing, older PAW data and coarser k-meshes, the spin–orbit part in its multicollinear form, which we trust less, differed from the projected form's by a median of 21%, and had the other sign for 6. In the projected form, second variation came within 10% of self-consistent runs for 56 of the 58 of those that had both."}, "notes": ["These values belong to the calculated collinear order, which may well not be the real one, and another order would have others.", "The anisotropy is for 0 K, and includes the dipolar energy. We haven't tested the orbital moments against measurements.", "An element's sites are numbered as they come in the structure.", "The remaining notes are on the crystal's structure and ground state.", "r²SCAN puts the magnetic metals Cr, Fe and Co too low in energy beside many of their compounds, so one that has been made can seem unstable, most of all where that element is among its competing phases.", "r²SCAN can give a metal moments that are too large, or that the real one lacks, and can choose the wrong order."], "structure": {"cell": {"a": 7.43, "b": 4.563, "c": 7.957, "beta": 114.93}, "sites": [["La", "2e", 0.1725, 0.25, 0.3671], ["La", "2e", 0.2723, 0.25, 0.9238], ["Co", "2e", 0.9425, 0.25, 0.9602], ["Ag", "2e", 0.6277, 0.25, 0.3402], ["Ga", "2e", 0.5963, 0.25, 0.7388]], "relaxed_in": "r²SCAN", "starting_structure": "a calculated one from the Alexandria database"}, "values": {"anisotropy_constant_MJ_per_m3": 0.072, "anisotropy_energy_meV_per_magnetic_atom": 0.055, "easy_axis": "[1 0 0.19]", "hard_axis": "b", "direction_is_clear_of_the_k_point_error": true, "spin_magnetisation_T": 0.08, "orbital_moments_μB": {"spins along [1 0 0.19]": {"La1": -0.011, "La2": -0.003, "Co": 0.075}, "spins along [104]": {"La1": -0.001, "La2": -0.008, "Co": 0.065}}}, "ground_state": {"method": "r²SCAN", "program": "dft", "energy_above_hull_meV_per_atom": 89, "magnetic_order": "ferromagnetic"}, "notes_on_the_results": {"notes": ["Spin–orbit coupling is added to the collinear state by second variation. In r²SCAN the spin moments within atomic spheres are La1 −0.08, La2 −0.07, Co 1.36 μB.", "The easiest direction is [1 0 0.19]. Spins along [104] cost 0.055 meV per magnetic atom more, and along b, the hardest, 0.278. The barrier between the first two is K = 0.072 MJ/m³, to within about 0.011 from the k-points and how they are summed.", "In meV per magnetic atom, the energy along [104] less that along [1 0 0.19] is made of +0.053 from spin–orbit coupling in second variation with smearing, −0.001 from removing the smearing and +0.002 from the dipolar fields between the atoms (without a sample's shape). Half the change in each element's spin–orbit energy is La +0.066, Co +0.035, Ag −0.045, Ga −0.004. That splits what two elements cause together equally between them, and would add up to the first part if second order were exact.", "Orbital moments are means over a site's atoms, projected on orthogonalised (Löwdin) atomic orbitals, in second variation, and positive where parallel to the atom's spin.", "The anisotropy field 2|K|/M would be 2.31 T and the hardness 3.84, but no field, magnetic hardness or energy product is given as a value where μ₀M is under 0.2 T.", "The dipolar part is summed over the spin density of the run without spin–orbit coupling. It leaves out each atom's field on itself, taking an atom to be all the points that lie nearest to it. With touching spheres as the atoms, it would be +0.004 meV per magnetic atom, in place of +0.002.", "In its projected form, r²SCAN sees the spin density only along the direction that is being tested, so a tilt of the spins away from that direction has no exchange field.", "The finest k-mesh has 1,280 points. The directions' energies are summed on it by tetrahedra, which have no smearing but converge more slowly with the k-mesh. The density, the spin and orbital moments and the elements' shares have a Gaussian smearing of 0.1 eV. The PAW data and the cutoff, of 561 eV, are the defaults of the DFT code."]}, "run_times": {"this_property": ["r²SCAN single point (10 atoms, 160 k-points, spin-polarised): 39 s on 8 vCPUs (Intel Xeon).", "NumPy and SciPy, dipolar sum over the spin density: 4 s on 8 vCPUs (Intel Xeon).", "r²SCAN single point with force-theorem magnetic anisotropy, continued from the converged state (10 atoms, 160 k-points, 1,280-point k-mesh for the non-self-consistent bands, spin-polarised): 6.2 min on 8 vCPUs (Intel Xeon).", "Together these used 55 vCPU-minutes."]}}